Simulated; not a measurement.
{"formula": "ZnIn2S4", "space_group": "Fd-3m", "property": "point defect", "of": {"defect": "Zn on In's site"}, "method": {"name": "HSE06 supercell at one k-point, with the atoms held where r²SCAN left them after a search in PBEsol, and corrected for its size", "program": "VASP 6.6.1, with our DFT code for the band gap and the permittivities, and pydefect 0.10.1 for the correction"}, "notes": ["VASP then ran HSE06 on six of the defect's structures and on the perfect cell, with the atoms held. Those are the states that were stable in r²SCAN or might become so, and the hybrid hasn't tested any other charge. The valence-band top is the perfect cell's highest level, moved by r²SCAN's step from its k-point to the true top, and the gap of 2.4 eV is HSE06's by our DFT code.", "This Zn has no valence electron left to give once the defect's charge is −1, so at +3 the further holes are on the host's atoms. Only the nearest neighbours are listed, so longer bonds may be left out.", "The remaining notes are on the crystal's structure and ground state.", "The gap in r²SCAN is typically 20 to 30% too narrow, by our tests."], "caution": "Some of these results are doubtful; see the notes after them.", "values": {"host_band_gap_eV": 2.36, "stable_charges": [3, -1], "transition_levels": [{"charges": "+3/-1", "above_valence_band_eV": 0.77, "below_conduction_band_eV": 1.59}]}, "structure": {"origin_choice": 2, "cell": {"a": 10.641}, "sites": [["Zn", "8a", 0.125, 0.125, 0.125], ["In", "16d", 0.5, 0.5, 0.5], ["S", "32e", 0.254, 0.254, 0.254]], "relaxed_in": "r²SCAN", "starting_structure": "a calculated one from the Materials Project"}, "ground_state": {"method": "r²SCAN", "program": "our DFT code", "energy_above_hull_meV_per_atom": 0, "magnetic_order": "none"}, "notes_on_the_results": {"notes": ["Charges from +3 to −1 were calculated, in a supercell of 56 atoms whose images lie 10.6 Å apart. There, at one mean-value k-point, away from Γ, VASP relaxed 22 defect structures with PBEsol, and then, with r²SCAN, the best at each charge that the defect held. A relaxation stops, often at its first step in the second functional, once it is predicted to gain under 4 meV more in the first or 8 meV in the second, and that gain is counted. One that runs out of steps may have up to 50 meV left. The size correction (after Kumagai and Oba) uses a static permittivity of 13.0.", "As the Fermi level rises through the gap, the defect's charge goes from +3 to −1. (+3/−1) lies 0.77 eV above the valence-band top and 1.59 eV below the conduction-band bottom. It takes more than one electron at once (negative U), and there the charge +2 lies 0.35 eV higher, +1 lies 0.93 eV higher and 0 lies 0.38 eV higher.", "Counting from the valence-band top, the study from r²SCAN's energies, in the same gap, has (+3/−1) at 0.70 eV.", "At a charge of −1, it has 6 S at 2.54 Å, where In had 6 S at 2.62 Å. At a charge of +3, it has 4 S at 2.24 to 2.35 Å, where In had 6 S at 2.62 Å (of which 2 S are now 3.33 to 3.45 Å away), and lies 1.1 Å off the site, and one S atom has moved 2.2 Å towards the defect's site, and two S have formed a bond of 2.04 Å.", "At a charge of −1 at least one starting structure didn't settle, or rearranged the whole cell, and is left out."], "on_the_method": {"known_error": "This sort of defect wasn't checked systematically, but donors' levels deeper than 0.1 eV were 0.3 eV from measured ones on average, and anion vacancies' 0.5 eV."}}, "run_times": {"this_property": ["Our DFT code, r²SCAN single point (14 atoms, 3×3×3 k-mesh): 7 s on 4 vCPUs (Intel Xeon).", "Our DFT code, HSE06 single point with band energies (14 atoms, 3×3×3 k-mesh, bands at 1 k-point): 37 s on 16 vCPUs (Intel Xeon).", "Our DFT code, r²SCAN single point with band energies (14 atoms, 4×4×4 k-mesh, bands at 4 k-points): 8 s on 4 vCPUs (Intel Xeon).", "Our DFT code, r²SCAN DFPT Γ-point phonons, permittivity and Born charges with their ground state (14 atoms, 4×4×4 k-mesh, further k-points of its own for the field's response): 37 s on 16 vCPUs (AMD EPYC).", "pydefect, finite-size charge corrections, 33 runs: 2 to 5 s each on 4 vCPUs, summing to 90 s.", "Its runs, timed or not, include those on the perfect crystal, and the semilocal search for the defect's structures."]}}